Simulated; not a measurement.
{"formula": "Ba2SrPt4Sn3", "space_group": "P-4m2", "property": "orbital make-up of the electronic states", "method": {"name": "r²SCAN, with Löwdin's projections of the states", "program": "our DFT code", "known_error": "In our tests on 61 crystals, our DFT code and VASP agreed within 0.05 eV on a centre and 1 point on a share nine times in ten, but another choice of orbitals often changes a share by 10 to 60% of itself, and typically moves a centre by 0.1 eV, or by 0.3 for an early metal's d and 0.7 for a metal's p."}, "notes": ["Our DFT code projects the states on free atoms' orbitals, made orthogonal by Löwdin's method, and our own script averages over energy, so counts and shares are approximate.", "A shell's centre is the mean energy of the middle 80% of its filled states, over all its element's atoms, and its marks are the means around their 10% and 90% points. Its count includes its share of the bonds, so a formally empty shell has one too.", "Energies are from the Fermi level, and states are counted down to −12 eV, or −17 for Ba 5p, Sn 5s and Sn 5p. A shell may have gaps between its marks, so its centre is a mean and needn't be a level. Weight in a distant band can pull a mark far out, and the centre too.", "Densities of states are of both spins, and are converged to about 5%, except beside narrow peaks and in dips. Those at the Fermi level are averaged over about 0.1 eV, so beside a steep edge they take in its tail.", "The rest of the states lies in shells that aren't named, such as most elements' outer s, or in no orbital, as between the atoms. Most metals' empty p shells aren't projected on, so their neighbours' counts and shares take in part of that weight.", "The empty d shells of Ba and Sr are projected on for the shares, and not for the counts.", "The d shells of Ba and Sr are wide enough to take in part of the neighbours' states, so their weight at the Fermi level can be too high.", "These states are calculated without spin–orbit coupling, which would split Ba 5p, Pt 5d and Sn 5p."], "values": {"filled_shells": {"Ba 5p": {"electrons_per_atom": 6.0, "centre_eV": -13.7, "lower_mark_eV": -13.8, "upper_mark_eV": -13.3}, "Pt 5d": {"electrons_per_atom": 9.3, "centre_eV": -3.03, "lower_mark_eV": -4.2, "upper_mark_eV": -1.9}, "Sn 5s": {"electrons_per_atom": 1.6, "centre_eV": -7.55, "lower_mark_eV": -8.9, "upper_mark_eV": -2.2}, "Sn 5p": {"electrons_per_atom": 3.1, "centre_eV": -2.87, "lower_mark_eV": -5.2, "upper_mark_eV": -0.3}}, "states_at_the_fermi_level_per_eV_per_atom": 0.52, "mean_states_per_eV_per_atom_in_ranges_from_the_fermi_level": {"−1.5 to 0 eV": 0.46, "−0.3 to 0 eV": 0.63, "0 to 0.3 eV": 0.48, "0 to 1.5 eV": 0.45}, "shares_at_the_fermi_level_percent": {"Sn 5p": 36, "Pt 5d": 22, "Ba 5d": 21, "Sr 4d": 6, "Sn 5s": 3, "the rest": 12}, "states_at_the_fermi_level_per_eV_per_atom_of_its_element": {"Ba 5d": 0.55, "Sr 4d": 0.33, "Pt 5d": 0.29, "Sn 5s": 0.047, "Sn 5p": 0.63}}, "structure": {"cell": {"a": 4.794, "c": 11.172}, "sites": [["Ba", "2g", 0, 0.5, 0.2675], ["Sr", "1a", 0, 0, 0], ["Pt", "1c", 0.5, 0.5, 0.5], ["Pt", "1d", 0, 0, 0.5], ["Pt", "2g", 0, 0.5, 0.8518], ["Sn", "1b", 0.5, 0.5, 0], ["Sn", "2g", 0, 0.5, 0.6125]], "relaxed_in": "r²SCAN", "starting_structure": "a calculated one from the Alexandria database"}, "ground_state": {"method": "r²SCAN", "program": "our DFT code", "energy_above_hull_meV_per_atom": 94, "magnetic_order": "none"}, "notes_on_the_results": {"notes": ["Within 1.5 eV of the Fermi level the density of states, per eV and atom and averaged over about 0.1 eV, is highest (0.67) at −0.15 eV. Within 1.5 eV of the Fermi level it is lowest (0.22) at −1.30 eV."]}, "run_times": {"this_property": ["Our DFT code, r²SCAN single point with density of states, 2 runs (10 atoms, 256 k-points, 1,176-point k-mesh for the density of states): 35 to 53 s each on 16 vCPUs (AMD EPYC).", "Of these, the runs added for the analysis of the shells (methods run: r²SCAN) used 9.3 vCPU-minutes.", "Of these, the runs added for the analysis of the Fermi level (methods run: r²SCAN) used 14 vCPU-minutes.", "A calculation may also rest on runs that weren't added for it."]}}